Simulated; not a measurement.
{"formula": "BaScAu", "space_group": "P4/nmm", "property": "Mössbauer parameters", "of": {"nucleus": "197Au"}, "method": {"name": "r²SCAN", "program": "dft", "known_error": "Those of linear gold(I) were 11 to 38% too small, and those of square-planar gold(III) up to 1.9 mm/s off, most of all where the measured one is near zero. These runs use the DFT code's usual PAW data, as the ground state did."}, "notes": ["The hyperfine field rests on the calculated magnetic order, leaves out its orbital and dipolar parts, which can be as large, and isn't given as a value. It has hardly been tested at this nucleus, and may be several times off.", "Spin–orbit coupling is left out, which can move the gradients at and beside Au. In our tests it moved some heavy elements' by next to nothing, and Bi's in Bi₂Se₃ by over half.", "The gradients are those of the magnetic state, whose order, uneven filling of the orbitals or slight distortion can give a site a gradient or an asymmetry that the structure's symmetry forbids.", "The line was fitted to shifts from −1.47 to +2.45 mm/s, so one outside that range may be further off."], "caution": "The crystal's structure or ground state is in some doubt; see the notes after the results.", "values": {"sites": {"Au": {"isomer_shift_mm_per_s": null, "quadrupole_splitting_mm_per_s": -0.39, "Vzz_1e21_V_per_m2": -3.72, "asymmetry": 0, "Vzz_axis": "along c", "contact_hyperfine_field_T": null}}}, "structure": {"origin_choice": 2, "cell": {"a": 4.889, "c": 7.585}, "sites": [["Ba", "2c", 0.25, 0.25, 0.3723], ["Sc", "2a", 0.75, 0.25, 0], ["Au", "2c", 0.25, 0.25, 0.8204]], "relaxed_in": "r²SCAN", "starting_structure": "a calculated one from the Alexandria database"}, "ground_state": {"method": "r²SCAN", "program": "dft", "energy_above_hull_meV_per_atom": 85, "magnetic_order": "antiferromagnetic"}, "notes_on_the_results": {"notes": ["The parameters are for atoms at rest. Velocities are for the γ ray of 77.3 keV. The splitting has the sign of eQVzz, for the ground level's tabulated quadrupole moment Q of +547 mb (Stone, IAEA, INDC(NDS)-0833, 2021).", "At Au the isomer shift comes out as +6.96 mm/s.", "At Au the calculation gives a contact hyperfine field of size 47.1 T.", "By Löwdin's projections in the DFT code, Au's d orbitals hold 9.57 electrons, and dxy + dx²−y² − (dxz + dyz)/2 − dz² is −0.02, with z along the axis of Vzz. These counts move charge from anions to cations, so they compare only between sites with like neighbours, and to about 0.03 electron. A positive imbalance makes Vzz more positive, but uneven p orbitals, which aren't counted, often outweigh it.", "The isomer shift is against a source in Pt, from the density at the nucleus by a straight line that is fitted to the measured shifts of 12 sites. It misses those by nearly a fifth of their range, so the shift isn't given as a value.", "The remaining notes are on the crystal's structure and ground state.", "DFT often gives a metal weak moments that the real one lacks, so this one's may not be real."]}, "run_times": {"this_property": ["r²SCAN single point with electric field gradients (12 atoms, 486 k-points, spin-polarised): 5.0 min on 4 vCPUs (Intel Xeon).", "r²SCAN single point with electric field gradients on a coarser k-mesh as a check (12 atoms, 256 k-points, spin-polarised): 1.9 min on 4 vCPUs (Intel Xeon).", "r²SCAN single point (12 atoms, 256 k-points, spin-polarised): 27 s on 16 vCPUs (AMD EPYC).", "Together these used 35 vCPU-minutes."]}}